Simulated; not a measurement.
{"formula": "Mg3Rh4Sn", "space_group": "R-3m", "property": "relaxed structure and formation energy", "method": {"name": "r²SCAN", "program": "dft", "known_error": "On alloys and other crystals with few anions or none in our tests, it missed measured formation enthalpies by 0.05 eV per atom and volumes by 1.5% on average. Its competing phases and elements may have used any of our builds. Put on one zero, their energies agreed within 0.13 meV per atom in nine of ten, but about one magnetic run in fifty ended in another state."}, "notes": ["A learned potential took the relaxation's first steps, and DFT finished it. No distortion of lower symmetry was looked for, except any that an order of spins or orbitals brings, so the crystal may be unstable against one.", "The values with spin–orbit coupling rest on a further run, with no atom moved. All the others leave it out.", "The hull is built from a list of measured and predicted phases of these elements, in the same method. Most of those were relaxed by a learned potential and then loosely by DFT, which in a few left the potential's cell as it was.", "In our tests the cohesive energies of 22 transition metals missed by 0.4 eV per atom on average, and a compound carries its elements' errors in proportion.", "The states at the Fermi level are averaged over about 0.1 eV.", "A label such as Mg1 counts that element's sites, in the structure's order.", "The formation energy is relative to hcp Mg, fcc Rh and grey Sn.", "r²SCAN puts grey tin, the reference for Sn, about 0.1 eV per atom too far below white tin, the metal (against the real difference in Mehl et al., arXiv:2010.07168). So a metal's formation energy can be about 0.1 eV too high for each Sn atom, as our fit to measured intermetallics also finds, with a wide scatter. That changes its energy above the hull only where elemental Sn is a competing phase."], "caution": "Some of these results are doubtful; see the notes after them.", "values": {"formation_energy_eV_per_atom": -0.619, "energy_above_hull_meV_per_atom": 0, "cohesive_energy_eV_per_atom": 4.39, "band_gap_eV": 0.0, "states_at_fermi_level_per_eV_per_atom": 0.32, "unenhanced_sommerfeld_coefficient_mJ_per_K2_per_mol_of_atoms": 0.75, "density_g_per_cm3": 8.27, "volume_Å3_per_atom": 15.14, "magnetic_order": "none", "formation_energy_with_spin_orbit_eV_per_atom": -0.615, "band_gap_with_spin_orbit_eV": 0.0, "states_at_fermi_level_with_spin_orbit_per_eV_per_atom": 0.32, "dimensions_of_bonding": 3, "is_polar": false, "nearest_neighbours_Å": {"Mg–Rh": 2.66, "Rh–Sn": 2.67}, "neighbours": {"Mg1": "8 Rh (6 at 2.71 and 2 at 2.72 Å) and 6 Mg at 3.08 Å", "Mg2": "8 Rh at 2.66 to 2.74 Å, 3 Mg at 3.08 Å and 3 Sn at 3.16 Å", "Rh1": "3 Sn at 2.69 Å, 5 Mg (1 at 2.72, 3 at 2.73 and 1 at 2.74 Å) and 6 Rh (3 at 3.09 and 3 at 3.12 Å)", "Rh2": "7 Mg (1 at 2.66, 3 at 2.67 and 3 at 2.71 Å), 1 Sn at 2.67 Å and 6 Rh (3 at 3.12 and 3 at 3.15 Å)", "Sn": "8 Rh (2 at 2.67 and 6 at 2.69 Å) and 6 Mg at 3.16 Å"}, "lowest_mixture_of_other_formulas": [{"formula": "Mg5Rh6Sn", "space_group": "Cmmm", "share_of_atoms": 0.5, "formation_energy_eV_per_atom": -0.574, "structure_is_from": "Alexandria"}, {"formula": "Mg2Rh3Sn", "space_group": "P-3m1", "share_of_atoms": 0.5, "formation_energy_eV_per_atom": -0.664, "structure_is_from": "OQMD"}], "energy_above_that_mixture_meV_per_atom": 0}, "structure": {"cell": {"a": 4.41, "c": 21.577}, "sites": [["Mg", "3a", 0, 0, 0], ["Mg", "6c", 0, 0, 0.2531], ["Rh", "6c", 0, 0, 0.1263], ["Rh", "6c", 0, 0, 0.3763], ["Sn", "3b", 0, 0, 0.5]], "relaxed_in": "r²SCAN", "before_relaxation": {"source": "a calculated one from the Alexandria database", "space_group": "R-3m", "cell": {"a": 4.446, "c": 21.811}, "sites": [["Mg", "3a", 0, 0, 0], ["Mg", "6c", 0, 0, 0.2534], ["Rh", "6c", 0, 0, 0.1262], ["Rh", "6c", 0, 0, 0.3764], ["Sn", "3b", 0, 0, 0.5]]}}, "notes_on_the_results": {"notes": ["Another structure of this formula, one from OQMD in space group P4/mmm, lies 2 meV per atom below the crystal, which counts as a tie, and has nearly the same volume.", "No lower state came from starting with parallel spins."]}, "run_times": {"relaxation_and_ground_state": ["The learned potential PET-MAD, first guess at the structure, which DFT may not use (8 atoms): 10 s on 4 vCPUs (AMD EPYC).", "r²SCAN single point, 5 runs (8 atoms): from 6 s (256 k-points, light settings) to 13 s (864 k-points) on 4 vCPUs (AMD EPYC), summing to 49 s.", "r²SCAN relaxation (8 atoms, 338 k-points, 4 steps): 17 s on 4 vCPUs (AMD EPYC).", "r²SCAN relaxation (8 atoms, 864 k-points, 4 steps): 9 s on 16 vCPUs (AMD EPYC).", "r²SCAN single point with band energies (8 atoms, 392 k-points, bands at 180 k-points): 20 s on 4 vCPUs (AMD EPYC).", "r²SCAN single point with density of states (8 atoms, 196 k-points, 1,568-point k-mesh for the density of states): 12 s on 4 vCPUs (AMD EPYC).", "r²SCAN+SOC single point with density of states (8 atoms, 196 k-points, 1,568-point k-mesh for the density of states): 20 s on 16 vCPUs (AMD EPYC).", "Together these used 15 vCPU-minutes."]}}